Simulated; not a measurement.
{"formula": "V6Ga5", "space_group": "P6_3/mmc", "property": "plasma frequency and Fermi velocity", "method": {"name": "r²SCAN", "program": "The DFT code and BoltzTraP2 26.3.1", "known_error": "In our tests on 28 metals, its plasma frequencies missed the measured ones by 13% in the median and were mostly too high, most of all in the magnets Fe and FeSn, at 1.7 and 2.6 times the measured."}, "notes": ["BoltzTraP2 interpolated the bands from 70 irreducible k-points. The sums over the Fermi surface are at 300 K, without spin–orbit coupling. The plasma frequency is Drude's, unscreened. All electrons are taken to have one mean free path λ, which isn't calculated. Correlations that make electrons heavier are left out.", "These are the figures of the magnetic order that is given, and can change much with that order.", "The remaining notes are on the crystal's structure and ground state.", "r²SCAN can give a metal moments that are too large, or that the real one lacks, and can choose the wrong order."], "caution": "The crystal's structure or ground state is in some doubt; see the notes after the results.", "structure": {"cell": {"a": 8.443, "c": 5.105}, "sites": [["V", "6g", 0.5, 0, 0], ["V", "6h", 0.1565, 0.313, 0.25], ["Ga", "2a", 0, 0, 0], ["Ga", "2c", "1/3", "2/3", 0.25], ["Ga", "6h", 0.7964, 0.5928, 0.25]], "relaxed_in": "r²SCAN", "starting_structure": "a calculated one from the Materials Project"}, "values": {"plasma_frequency_eV": 1.72, "rms_fermi_velocity_1e5_m_per_s": 1.8, "resistivity_times_mean_free_path_1e-16_ohm_m2": 31.7, "lowest_plasma_frequency_eV": 1.65, "highest_plasma_frequency_eV": 1.85, "resistivity_times_mean_free_path_along_best_axis_1e-16_ohm_m2": 28.2, "resistivity_times_mean_free_path_along_worst_axis_1e-16_ohm_m2": 33.7, "spin_polarisation_of_current_percent": 14}, "ground_state": {"method": "r²SCAN", "program": "dft", "energy_above_hull_meV_per_atom": 32, "magnetic_order": "ferrimagnetic", "kind_of_order_is_decided_in_this_method": false}, "notes_on_the_results": {"notes": ["The plasma frequency is 1.65 eV in the ab plane and 1.85 along c, with a root mean square of 1.72.", "The resistivity times λ is 33.7 × 10⁻¹⁶ Ω m² in the ab plane and 28.2 along c, with a harmonic mean of 31.7.", "The mean plasma frequency is 1.30 eV for the majority spin and 1.13 eV for the minority spin, which add in squares. In these sums the two spins have 0.23 and 0.28 states per eV and atom, with root-mean-square velocities of 2.03 and 1.59 × 10⁵ m/s. With one relaxation time, the current's spin polarisation is 14%, in favour of the majority spin.", "The remaining notes are on the crystal's structure and ground state.", "The magnetic order is undecided, since the lowest states are too close to rank with confidence.", "In its magnetic order, a distortion shifts atoms by up to 0.01 Å, which is averaged out in the structure that is given."]}, "run_times": {"this_property": ["r²SCAN single point with band energies, 3 runs (22 atoms, 360 k-points, spin-polarised): from 78 s (bands at 35 k-points) to 3.5 min (bands at 320 k-points) on 16 vCPUs (AMD EPYC), summing to 6.3 min.", "BoltzTraP2, band interpolation and Boltzmann transport, 2 runs (22 atoms, 22 bands): 6 s (70 irreducible k-points) and 7 s (35 irreducible k-points) on 4 vCPUs (AMD EPYC).", "Together these used 1.7 vCPU-hours."]}}